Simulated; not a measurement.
{"formula": "ZnWO4", "space_group": "P2/c", "property": "the optical frequencies, with the atoms that move in each", "method": {"name": "lattice dynamics at Γ, starting from the crystal as relaxed in optB88-vdW", "program": "VASP 6.6.1", "run_in": "optB88-vdW", "as_run": ["VASP calculated the vibrations at Γ from displacements in optB88-vdW, for the relaxed crystal."], "in_general": "The harmonic frequencies at the zone centre of the primitive cell are calculated in the ground state's own method and magnetic order, for a metal or an insulator. They leave out the longitudinal shift, anharmonicity and the rest of the zone, so they can't show that a crystal is stable. Against 15 or more crystals' measurements, r²SCAN's and HSE06's highest frequency was typically 2 or 3% off, more if soft. Our DFT code gives the force constants, or VASP the forces on displaced atoms, from which our own scripts take them. The scripts impose the crystal's symmetry and the acoustic sum rule, and find the modes."}, "notes": ["VASP calculated the vibrations at Γ from displacements in optB88-vdW, for the relaxed crystal."], "values": {"lowest_optical_vibration_at_Γ_in_cm⁻¹": 86, "highest_vibration_at_Γ_without_the_longitudinal_shift_in_cm⁻¹": 871}, "structure": {"cell": {"a": 4.698, "b": 5.774, "c": 4.957, "beta": 90.62}, "sites": [["Zn", "2e", 0, 0.1796, 0.25], ["W", "2f", 0.5, 0.6816, 0.25], ["O", "4g", 0.2442, 0.1237, 0.597], ["O", "4g", 0.2827, 0.3946, 0.0637]], "relaxed_in": "optB88-vdW", "starting_structure": "a measured one from the Crystallography Open Database"}, "notes_on_the_results": {"notes": ["Optical vibrations at Γ in cm⁻¹, each with the element that has the largest share of its kinetic energy: 86 (77% W), 118 (59% Zn), 136 (51% Zn), 140 (75% Zn), 152 (79% Zn), 163 (71% Zn), 171 (75% Zn), 187 (74% O), 189 (52% W), 233 (84% O), 252 (86% O), 266 (41% W), 267 (99% O), 268 (64% O), 307 (98% O), 308 (95% O), 327 (88% O), 331 (98% O), 348 (92% O), 393 (98% O), 415 (100% O), 442 (98% O), 491 (98% O), 495 (96% O), 524 (100% O), 531 (89% O), 638 (96% O), 646 (97% O), 686 (97% O), 736 (89% O), 764 (91% O), 829 (99% O), 871 (97% O). In a polar crystal these are the transverse frequencies.", "Each element's frequency in cm⁻¹, if one of its atoms moved in every primitive cell, all in step, with the other atoms held, as a root mean square over sites and directions: Zn 165, W 246 and O 499. The root mean square of all the frequencies at Γ, with the three acoustic ones as zero, is 425 cm⁻¹."]}, "run_times": {"this_calculation": ["VASP, optB88-vdW forces in one displaced cell for Γ phonons, 18 runs (12 atoms, 108 k-points): 2.8 to 4.8 min each on 16 vCPUs, summing to 65 min."]}}